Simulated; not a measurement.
{"formula": "Bi3Mn4O12(NO3)", "space_group": "P312", "property": "surface energy and band edges", "of": {"face": "(0 0 0 1)", "terminations": ["Bi, with 3 O at 1.12 Å beneath it as cut", "O3N, with Bi at 1.87 Å beneath it as cut"]}, "method": {"name": "r²SCAN+U+rVV10 (U = 1.7 eV on Mn) on a slab", "program": "dft"}, "notes": ["The cut breaks no bond between nearest neighbours.", "The slab's two sides differ, so its energy and stress are their means, and any pair of numbers is in the order of the terminations.", "With a U, the d or f electrons at a face may have several states, and no other was sought.", "The slab is bare and stoichiometric. A learned potential (PET-OMat) chose its cut.", "The values leave out spin–orbit coupling.", "The remaining notes are on the crystal's structure and ground state.", "In our tests on oxides, the gap in r²SCAN with a U missed measured ones by 0.5 eV on average, and was about as often too wide as too narrow.", "With spin–orbit coupling a gap in r²SCAN+U+rVV10 is usually too narrow, so it needn't be nearer the real one than the gap without.", "r²SCAN+U+rVV10 can choose the wrong magnetic order, or give one to a crystal that really has none."], "caution": "Some of these results are doubtful; see the notes after them.", "structure": {"cell": {"a": 4.961, "c": 13.038}, "sites": [["Bi", "1a", 0, 0, 0], ["Bi", "2g", 0, 0, 0.3565], ["Mn", "2h", "1/3", "2/3", 0.1862], ["Mn", "2i", "2/3", "1/3", 0.1866], ["N", "1d", "1/3", "2/3", 0.5], ["O", "3k", 0.4792, 0.5208, 0.5], ["O", "6l", 0.0008, 0.3634, 0.7297], ["O", "6l", 0.3763, 0.0003, 0.1093]], "relaxed_in": "r²SCAN+U+rVV10 (U = 1.7 eV on Mn)", "starting_structure": "a calculated one from the Materials Project", "slab": {"atoms": 92, "thickness_A": 26.1, "surface_cell": {"a": 4.96, "b": 8.6, "gamma": 90.0}}}, "values": {"mean_surface_energy_J_per_m2": null, "ionisation_energy_eV": null, "electron_affinity_eV": null}, "ground_state": {"method": "r²SCAN+U+rVV10", "program": "dft", "energy_above_hull_meV_per_atom": 0, "magnetic_order": "antiferromagnetic"}, "notes_on_the_results": {"notes": ["As cut, the slab has an electric field inside, from a polar cut or from charge that passes between its sides, and it wasn't relaxed. Another termination of this face needn't have one. Such a field tilts a slab's levels, and makes its energy depend on its thickness. So its figures are unreliable, and none is given as a value.", "The remaining notes are on the crystal's structure and ground state.", "The crystal's relaxation began in space group P3 with 23 atoms in the primitive cell, and ended within 0.03 Å of the higher symmetry of space group P312.", "The ground state's band edges weren't searched for again with spin–orbit coupling, so its gap with that may be too wide."], "on_the_method": {"known_error": "None applies, since it gives no value."}}, "run_times": {"this_property": ["The learned potential PET-OMat, first guess at the structure, which DFT may not use (46 atoms): 18 s on 4 vCPUs (AMD EPYC).", "The learned potential PET-OMat, screening and relaxations of candidate slabs, 2 runs: 6.5 min (at most 96 atoms, 3 faces) and 15 min (at most 200 atoms, 7 faces) on 16 vCPUs (AMD EPYC).", "r²SCAN+U+rVV10 single point, 6 runs (spin-polarised): from 30 s (46 atoms, 30 k-points) to 11 min (92 atoms, 77 k-points, cell with vacuum) on 16 vCPUs (AMD EPYC), summing to 30 min.", "r²SCAN+U+rVV10 single point with band energies (46 atoms, 20 k-points, bands at 1 k-point, spin-polarised): 24 s on 16 vCPUs (AMD EPYC).", "HSE06 single point with band energies (46 atoms, 20 k-points, bands at 1 k-point, spin-polarised): 2.0 min on 32 vCPUs (AMD EPYC).", "Together these used 15 vCPU-hours.", "These runs were for 2 cuts of its faces together."]}}